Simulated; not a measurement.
{"formula": "Gd2CF2", "space_group": "P-3m1", "property": "effective masses", "method": {"name": "r²SCAN without spin–orbit coupling or phonons, as the bare bands' conductivity masses, averaged over each edge's carriers at 300 K", "program": "The DFT code and BoltzTraP2 26.3.1", "known_error": "We have no test on magnets or on bands as narrow as its holes', whose masses depend strongly on the functional, and whose real carriers often hop as small polarons."}, "notes": ["A carrier's mass is the harmonic mean over directions.", "The distance to the next band is the least at one k-point, among the states within 0.1 eV of the edge.", "The masses are averaged over magnetic domains.", "Spin–orbit coupling on its heavy atoms can change the masses markedly.", "The moments are held in their order, which a real crystal may have lost at 300 K. Another order, even of nearly the same energy, can halve or double a heavy mass.", "The remaining notes are on the crystal's structure and ground state.", "The gap in r²SCAN is typically 20 to 30% too narrow, by our tests.", "r²SCAN can choose the wrong magnetic order, or give one to a crystal that really has none."], "structure": {"cell": {"a": 3.723, "c": 6.435}, "sites": [["Gd", "2d", "1/3", "2/3", 0.2146], ["C", "1a", 0, 0, 0], ["F", "2d", "1/3", "2/3", 0.6128]], "relaxed_in": "r²SCAN", "starting_structure": "a calculated one from the Materials Project"}, "values": {"electron_mass_mₑ": 0.67, "electron_masses_by_direction_mₑ": {"in the ab plane": 0.58, "along c": 0.99}, "electron_density_of_states_mass_mₑ": 1.2, "effective_density_of_conduction_states_at_300_K_per_cm3": 3.2e+19, "distance_to_the_next_conduction_band_of_its_spin_eV": 0.0, "hole_mass_mₑ": 3.4, "hole_masses_by_direction_mₑ": {"in the ab plane": 2.4, "along c": 27}, "hole_density_of_states_mass_mₑ": 11, "effective_density_of_valence_states_at_300_K_per_cm3": 8.8e+20, "distance_to_the_next_valence_band_of_its_spin_eV": 0.0}, "ground_state": {"method": "r²SCAN", "program": "dft", "energy_above_hull_meV_per_atom": 0, "magnetic_order": "antiferromagnetic"}, "notes_on_the_results": {"notes": ["The magnetic cell is twice as large as the crystal's primitive cell. That folds the bands, so the next band can be the same one, brought from another wavevector."]}, "run_times": {"this_property": ["r²SCAN single point with band energies, 6 runs (10 atoms, 288 k-points, spin-polarised): from 13 s (bands at 1 k-point) to 24 s (bands at 299 k-points) on 16 vCPUs (AMD EPYC), summing to 1.9 min.", "BoltzTraP2, band interpolation and Boltzmann transport (10 atoms, 12 bands, 621 irreducible k-points): 11 s on 4 vCPUs (AMD EPYC).", "Together these used 32 vCPU-minutes."]}}